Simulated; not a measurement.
{"formula": "C9H10NO12Pr", "space_group": "P-1", "property": "effective masses", "method": {"name": "r²SCAN+rVV10 without spin–orbit coupling or phonons, as the bare bands' conductivity masses, averaged over each edge's carriers at 300 K", "program": "Our DFT code and BoltzTraP2 26.3.1"}, "notes": ["A carrier's mass is the harmonic mean over directions.", "The distance to the next band is the least at one k-point, among the states within 0.1 eV of the edge.", "Real 4f levels, which are left out, can lie within the gap, and then take the place of a band edge.", "Values are capped at 50 mₑ. A heavier mass is only rough, and the interpolation's noise can make it far too light.", "Coordinates of k are in the reciprocal axes of the conventional cell.", "The remaining notes are on the crystal's structure and ground state.", "Pr is calculated as trivalent, with its 4f electrons held in the core, so their moment and levels are left out. Its PAW file is pslibrary's, regenerated with an added f projector that was set by agreement with VASP.", "Pr's filled 4f level can really lie above the anions' bands, and narrow the gap greatly.", "The gap in r²SCAN+rVV10 is usually too narrow, unless a real 4f level lies inside it."], "caution": "Some of these results are doubtful; see the notes after them.", "values": {"electron_mass_mₑ": 6.1, "electron_masses_by_direction_mₑ": {"at 5° from a": 2.5, "at 13° from the normal to the ab plane": 15, "at 3° from the normal to the ac plane": "over 50"}, "electron_mass_within_layers_mₑ": 4.7, "electron_density_of_states_mass_mₑ": 6.2, "effective_density_of_conduction_states_at_300_K_per_cm3": 3.9e+20, "conduction_bottom_at": "zone-boundary point k = (0.5, 0, −0.5)", "distance_to_the_next_conduction_band_eV": 0.17, "hole_mass_mₑ": 12, "hole_masses_by_direction_mₑ": {"at 7° from b": 4.7, "at 12° from a": 38, "at 5° from the normal to the ab plane": "over 50"}, "hole_mass_within_layers_mₑ": 8.4, "hole_density_of_states_mass_mₑ": 13, "effective_density_of_valence_states_at_300_K_per_cm3": 1.1e+21, "valence_top_at": "zone-boundary point k = (0, 0, 0.5)", "distance_to_the_next_valence_band_eV": 0.0}, "structure": {"cell": {"a": 8.209, "b": 8.991, "c": 9.444, "alpha": 97.12, "beta": 115.68, "gamma": 94.09}, "sites": [["N", "2i", 0.2253, 0.0802, 0.4716], ["H", "2i", 0.0837, 0.7336, 0.0548], ["H", "2i", 0.0962, 0.3181, 0.9404], ["H", "2i", 0.1132, 0.5078, 0.6779], ["H", "2i", 0.2278, 0.5988, 0.8515], ["H", "2i", 0.3223, 0.7612, 0.7183], ["H", "2i", 0.3187, 0.0693, 0.0739], ["H", "2i", 0.3939, 0.7149, 0.0998], ["H", "2i", 0.4012, 0.4763, 0.1504], ["H", "2i", 0.4846, 0.4979, 0.331], ["H", "2i", 0.4573, 0.3441, 0.9421], ["Pr", "2i", 0.1714, 0.3028, 0.3052], ["C", "2i", 0.1705, 0.2518, 0.6577], ["C", "2i", 0.2157, 0.0996, 0.6094], ["C", "2i", 0.2241, 0.9931, 0.8512], ["C", "2i", 0.2508, 0.9861, 0.7035], ["C", "2i", 0.2724, 0.9529, 0.4208], ["C", "2i", 0.2878, 0.9488, 0.2679], ["C", "2i", 0.2972, 0.8523, 0.6499], ["C", "2i", 0.3097, 0.8338, 0.5066], ["C", "2i", 0.3532, 0.6836, 0.4515], ["O", "2i", 0.0422, 0.312, 0.0138], ["O", "2i", 0.0921, 0.9144, 0.8463], ["O", "2i", 0.1218, 0.6, 0.7498], ["O", "2i", 0.1739, 0.2784, 0.7915], ["O", "2i", 0.1385, 0.3426, 0.5593], ["O", "2i", 0.2226, 0.5791, 0.3929], ["O", "2i", 0.2847, 0.0739, 0.2176], ["O", "2i", 0.3052, 0.8261, 0.2027], ["O", "2i", 0.3498, 0.0758, 0.9797], ["O", "2i", 0.4193, 0.6279, 0.043], ["O", "2i", 0.4201, 0.4187, 0.2365], ["O", "2i", 0.4854, 0.33, 0.5247]], "relaxed_in": "r²SCAN+rVV10", "starting_structure": "a measured one from the Crystallography Open Database"}, "ground_state": {"method": "r²SCAN+rVV10", "program": "our DFT code", "energy_above_hull_meV_per_atom": 105, "magnetic_order_without_4f_moments": "none"}, "notes_on_the_results": {"notes": ["Electrons, whose edge lies at the zone-boundary point k = (0.5, 0, −0.5): 2.45 mₑ at 5° from a, 14.6 at 13° from the normal to the ab plane and 76 at 3° from the normal to the ac plane, with a harmonic mean of 6.11. Within the layers the mass runs from 2.46 mₑ along a to 63 at 3° from b, with a harmonic mean of 4.73, or 4.69 with the heavier counted as 50. Their density-of-states mass, with all bands and valleys, is 6.22 mₑ. At the edge's own wavevector, the next band lies 0.28 eV higher. Among the states within 0.1 eV of the edge, that vertical distance falls to about 0.17 eV.", "Holes, whose edge lies at the zone-boundary point k = (0, 0, 0.5): 4.73 mₑ at 7° from b, 37.9 at 12° from a and 180 at 5° from the normal to the ab plane, with a harmonic mean of 12.3. Within the layers the mass runs from 4.73 mₑ at 7° from b to 38.1 at 11° from a, with a harmonic mean of 8.41. Their density-of-states mass, with all bands and valleys, is 12.5 mₑ. At the edge's own wavevector, the next band lies 0.04 eV lower. Among the states within 0.1 eV of the edge, that vertical distance falls to zero.", "HSE06 puts the valence top at zone-boundary point k = (0, 0.5, 0), so the holes' masses may differ from these."], "on_the_method": {"known_error": "We have no test on bands as narrow as its electrons' and holes', whose masses depend strongly on the functional, and whose real carriers often hop as small polarons."}}, "run_times": {"this_property": ["Our DFT code, r²SCAN+rVV10 single point with band energies, 6 runs (66 atoms, 18 k-points): from 11 s (bands at 1 k-point) to 71 s (bands at 320 k-points) on 16 vCPUs (AMD EPYC), summing to 4.3 min.", "BoltzTraP2, band interpolation and Boltzmann transport (66 atoms, 10 bands, 326 irreducible k-points): 5 s on 4 vCPUs (AMD EPYC).", "Together these used 69 vCPU-minutes."]}}